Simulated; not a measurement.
{"formula": "Ba2Ag4Bi3Sb", "space_group": "P-4m2", "property": "plasma frequency and Fermi velocity", "method": {"name": "r²SCAN+rVV10", "program": "The DFT code and BoltzTraP2 26.3.1", "known_error": "In our tests on 28 metals, its plasma frequencies missed the measured ones by 13% in the median and were mostly too high, most of all in the magnets Fe and FeSn, at 1.7 and 2.6 times the measured."}, "notes": ["BoltzTraP2 interpolated the bands from 1245 irreducible k-points. The sums over the Fermi surface are at 300 K, without spin–orbit coupling. The plasma frequency is Drude's, unscreened. All electrons are taken to have one mean free path λ, which isn't calculated. Correlations that make electrons heavier are left out."], "structure": {"cell": {"a": 4.89, "c": 11.841}, "sites": [["Ba", "2g", 0, 0.5, 0.2427], ["Ag", "1a", 0, 0, 0], ["Ag", "1b", 0.5, 0.5, 0], ["Ag", "2g", 0, 0.5, 0.6313], ["Bi", "1c", 0.5, 0.5, 0.5], ["Bi", "2g", 0, 0.5, 0.8672], ["Sb", "1d", 0, 0, 0.5]], "relaxed_in": "r²SCAN+rVV10", "starting_structure": "a calculated one from the Alexandria database"}, "values": {"plasma_frequency_eV": 3.97, "rms_fermi_velocity_1e5_m_per_s": 7.04, "resistivity_times_mean_free_path_1e-16_ohm_m2": 23.9, "lowest_plasma_frequency_eV": 1.85, "highest_plasma_frequency_eV": 4.68, "resistivity_times_mean_free_path_along_best_axis_1e-16_ohm_m2": 17.6, "resistivity_times_mean_free_path_along_worst_axis_1e-16_ohm_m2": 82.7}, "ground_state": {"method": "r²SCAN+rVV10", "program": "dft", "energy_above_hull_meV_per_atom": 42, "magnetic_order": "none"}, "notes_on_the_results": {"notes": ["The plasma frequency is 4.68 eV in the ab plane and 1.85 along c, with a root mean square of 3.97. On their own k-mesh, these sums have 0.34 states per eV and atom at the Fermi level.", "The resistivity times λ is 17.6 × 10⁻¹⁶ Ω m² in the ab plane and 82.7 along c, with a harmonic mean of 23.9."]}, "run_times": {"this_property": ["r²SCAN+rVV10 single point with band energies, 9 runs (10 atoms, 192 k-points): from 13 s (bands at 40 k-points) to 75 s (bands at 1,245 k-points) on 16 vCPUs (AMD EPYC), summing to 5.6 min.", "BoltzTraP2, band interpolation and Boltzmann transport, 5 runs (10 atoms, 6 bands): from 5 s (40 irreducible k-points) to 12 s (1,245 irreducible k-points) on 4 vCPUs (AMD EPYC), summing to 34 s.", "Together these used 92 vCPU-minutes."]}}